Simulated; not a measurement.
{"formula": "La2RuIr3As4", "space_group": "P-4m2", "property": "optical response and colour of a metal", "method": {"name": "r²SCAN", "program": "dft", "known_error": "In our tests on 21 metals, its reflectance near 633 nm missed the measured one by 4 percentage points in the median, but by 19 to 28 in copper, TiN and AuAl₂, and in an earlier test by 38 in VN."}, "notes": ["The spectrum is that of independent particles, without local fields or spin–orbit coupling. The free electrons' damping isn't calculated, but taken as 0.1 eV. The transitions between bands are smeared by 0.1 eV, and their lifetimes, which would smooth peaks and dips, are left out.", "A reflectance is a flat surface's at normal incidence, and the colour is that of its mirror reflection in daylight. They and ε are means over polarisations. The film is free-standing and has that mean ε, and the sunlight is AM1.5G. The sphere is far smaller than the wavelength, and a value for a range is a mean over photon energy.", "r²SCAN misplaces the f levels of La, so the transitions from or to them are unreliable.", "The lowest plasmon is taken as the first energy at which ε₁ rises through zero with an ε₂ under 2, or under 5 if that zero is sharp. The strongest peak of energy loss can lie far higher. Over 8 eV ε₁ often grazes zero, so the plasmon can be many eV wide, and another zero could have counted. Its energy hasn't been tested against measurement."], "values": {"unscreened_plasma_energy_of_free_electrons_eV": 3.25, "least_unscreened_plasma_energy_over_polarisations_eV": 2.19, "polarisation_of_plasmon_and_onset": "across c", "lowest_plasmon_eV": 17.77, "interband_onset_eV": null, "reflectance_percent": {"450 nm": 42, "550 nm": 46, "633 nm": 45, "650 nm": 45}, "permittivity_at_633_nm": {"ε1": 6.3, "ε2": 16}, "interband_ε2": {"0.5 eV": 41, "0.75 eV": 24, "1 eV": 22, "1.25 eV": 21, "1.5 eV": 20, "2 eV": 16, "3 eV": 12, "5 eV": 10}, "colour_CIELAB": {"L*": 73, "a*": 0, "b*": 3, "C*": 3}, "sunlight_absorbed_by_an_opaque_piece_percent": 50, "daylight_through_a_10_nm_film_percent": 28, "width_of_hyperbolic_range_eV": 0.0, "absorption_of_a_small_sphere_in_water_um2_per_um3": {"400 to 700 nm": 14, "700 to 1350 nm": 6.3}, "mean_interband_ε2_from_800_to_2500_nm": 23}, "structure": {"cell": {"a": 4.34, "c": 9.893}, "sites": [["La", "2g", 0, 0.5, 0.2572], ["Ru", "1a", 0, 0, 0], ["Ir", "1b", 0.5, 0.5, 0], ["Ir", "2g", 0, 0.5, 0.6169], ["As", "1c", 0.5, 0.5, 0.5], ["As", "1d", 0, 0, 0.5], ["As", "2g", 0, 0.5, 0.8681]], "relaxed_in": "r²SCAN", "starting_structure": "a calculated one from the Alexandria database"}, "ground_state": {"method": "r²SCAN", "program": "dft", "energy_above_hull_meV_per_atom": 1, "magnetic_order": "none"}, "notes_on_the_results": {"notes": ["The free electrons' plasma energy is 3.25 eV (3.7 across c and 2.2 along c). The plasmon is given for light polarised across c, where the crystal conducts best. That polarisation's ε₁ first rises through zero at 0.96 eV, but with an ε₂ of 18 that is too damped to count as a plasmon. The lowest zero that is sharp, or has little loss, is the plasmon at 17.77 eV.", "Up to 8 eV, the mean ε₂ of the transitions between bands has a local peak of 9.9 at 6.8 eV. For light polarised across c, the ε₂ of the transitions between bands is already over 1 at 0.3 eV, the lowest energy that is looked at, so no onset is given. A clear window, in which it stays under 1 just above the plasmon, is looked for only where the plasmon lies under 5 eV.", "At 633 nm, depending on the polarisation, it reflects 45% across c and 47% along c, a contrast of 2 points.", "The absorption of a small sphere of it in water has no strong, clear peak between 0.5 and 5 eV, but rises to 42 μm² per μm³ by 5 eV. The sphere's plasmon needs ε₁ near −3.5 and a small ε₂.", "From 0.59 eV to 0.96 eV, ε₁ is negative for one polarisation and positive for another, and that is the widest of several such stretches. But to count as hyperbolic it has to be larger in size than ε₂ in both, and no such range is 0.05 eV wide. Within that stretch it comes nearest at 0.72 eV, where ε is −16 + 21i across c and 16 + 36i along c."]}, "run_times": {"this_property": ["r²SCAN single point with independent-particle optics (10 atoms, 294 k-points, 147-point k-mesh for the optics, 175 bands, k·p interpolation between the k-points): 2.1 min on 4 vCPUs (AMD EPYC)."]}}